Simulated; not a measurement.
{"formula": "Ba6SbP3", "space_group": "P2_1/m", "property": "band gap", "method": {"name": "HSE06, without phonons or spin–orbit coupling, but for the values that name the coupling", "program": "dft", "known_error": "In our tests on 150 semiconductors to which it gave 1 to 4 eV, HSE06 missed the measured gap by 0.3 eV on average, and was up to about 1 eV too narrow in ionic ones."}, "notes": ["The change that spin–orbit coupling makes to the gap is from HSE06 made self-consistent with it."], "structure": {"cell": {"a": 12.9, "b": 4.836, "c": 13.345, "beta": 107.23}, "sites": [["Ba", "2e", 0.0307, 0.25, 0.398], ["Ba", "2e", 0.103, 0.25, 0.9432], ["Ba", "2e", 0.3789, 0.25, 0.5447], ["Ba", "2e", 0.58, 0.25, 0.9104], ["Ba", "2e", 0.6998, 0.25, 0.242], ["Ba", "2e", 0.7778, 0.25, 0.7271], ["Sb", "2e", 0.4408, 0.25, 0.3008], ["P", "2e", 0.0466, 0.25, 0.1693], ["P", "2e", 0.3376, 0.25, 0.912], ["P", "2e", 0.816, 0.25, 0.4945]], "relaxed_in": "r²SCAN+rVV10", "starting_structure": "a calculated one from the Alexandria database"}, "values": {"band_gap_eV": 1.09, "gap_type": "direct", "valence_top_at": "Γ", "conduction_bottom_at": "Γ", "least_direct_gap_eV": 1.09, "band_gap_with_spin_orbit_eV": 1.05, "least_direct_gap_with_spin_orbit_eV": 1.05}, "ground_state": {"method": "r²SCAN+rVV10", "program": "dft", "energy_above_hull_meV_per_atom": 17, "band_gap_eV": 0.78, "band_gap_with_spin_orbit_eV": 0.75, "magnetic_order": "none"}, "run_times": {"this_property": ["HSE06 single point with band energies (20 atoms, 15 k-points, bands at 9 k-points): 45 s on 32 vCPUs (Intel Xeon).", "HSE06 single point (20 atoms, 8 k-points): 26 s on 32 vCPUs (Intel Xeon).", "HSE06+SOC single point (20 atoms, 8 k-points): 1.7 min on 32 vCPUs (Intel Xeon).", "Together these used 92 vCPU-minutes."]}}